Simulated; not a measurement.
{"formula": "Sc3BO6", "space_group": "Cmc2_1", "property": "elastic stiffness", "method": {"name": "r²SCAN, from the stresses under strains of about 1% with the atoms relaxed, at 0 K", "program": "dft", "known_error": "In our tests of r²SCAN on semiconductors and insulators without moments, the bulk modulus was typically 6% from the measured one (167 crystals), and the shear modulus 4%, mostly too high (57)."}, "notes": ["The constants are the independent ones, in Voigt's notation, with x along a and y in the plane of a and b.", "The first three moduli are a polycrystal's, as Hill's means of Reuss's and Voigt's bounds, and they give the sound speeds and the Debye temperature. The hydrostatic bulk modulus is a single crystal's, in the limit of zero pressure. The minimum conductivity is Cahill's estimate of what vibrations alone would carry in the same solid fully disordered, at high temperature, and isn't the crystal's.", "An elastically stable crystal can still have unstable vibrations.", "The remaining notes are on the crystal's structure and ground state.", "The gap in r²SCAN is typically 20 to 30% too narrow, by our tests."], "values": {"bulk_modulus_GPa": 175, "shear_modulus_GPa": 85.0, "young_modulus_GPa": 220, "poisson_ratio": 0.29, "elastically_stable": true, "elastic_constants_GPa": {"C11": 360, "C12": 74.3, "C13": 118, "C22": 270, "C23": 96.7, "C33": 404, "C44": 72.7, "C55": 79.8, "C66": 50.4}, "density_g_per_cm3": 3.98, "hydrostatic_bulk_modulus_GPa": 172, "bulk_modulus_bounds_GPa": [172, 179], "shear_modulus_bounds_GPa": [79.8, 90.3], "universal_anisotropy_index": 0.7, "bulk_over_shear_modulus": 2.06, "young_moduli_along_x_y_z_GPa": [317, 241, 345], "linear_compressibilities_along_x_y_z_per_TPa": [1.78, 2.75, 1.3], "longitudinal_sound_speed_km_per_s": 8.52, "transverse_sound_speed_km_per_s": 4.62, "mean_sound_speed_km_per_s": 5.16, "debye_temperature_K": 711, "minimum_lattice_thermal_conductivity_W_per_m_K": 2.1}, "structure": {"cell": {"a": 8.159, "b": 10.212, "c": 4.84}, "sites": [["Sc", "4a", 0, 0.1021, 0], ["Sc", "8b", 0.1903, 0.3933, 0.0569], ["B", "4a", 0, 0.3044, 0.6066], ["O", "4a", 0, 0.2942, 0.3001], ["O", "4a", 0, 0.4411, 0.72], ["O", "8b", 0.1447, 0.24, 0.742], ["O", "8b", 0.1617, 0.0198, 0.281]], "relaxed_in": "r²SCAN", "starting_structure": "a calculated one from the Alexandria database"}, "ground_state": {"method": "r²SCAN", "program": "dft", "energy_above_hull_meV_per_atom": 56, "magnetic_order": "none"}, "run_times": {"this_property": ["r²SCAN relaxation in a fixed cell for the elastic constants, 6 runs (20 atoms, 90 k-points): from 27 s (2 steps) to 72 s (5 steps) on 4 vCPUs, summing to 5.0 min.", "r²SCAN relaxation in a fixed cell for the elastic constants (20 atoms, 90 k-points, 5 steps): 13 s on 16 vCPUs (AMD EPYC).", "Together these used 23 vCPU-minutes."]}}